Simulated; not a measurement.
{"formula": "Na3Cr3GeO8", "space_group": "R-3m", "property": "effective masses", "method": {"name": "r²SCAN+U without spin–orbit coupling or phonons, as the bare bands' conductivity masses, averaged over each edge's carriers at 300 K", "program": "The DFT code and BoltzTraP2 26.3.1"}, "notes": ["A carrier's mass is the harmonic mean over directions.", "The distance to the next band is the least at one k-point, among the states within 0.1 eV of the edge.", "The masses are averaged over magnetic domains.", "The moments are held in their order, which a real crystal may have lost at 300 K. Another order, even of nearly the same energy, can halve or double a heavy mass.", "These masses can depend strongly on the U, and with the same U two codes differed by a quarter in one of our tests. Real carriers in such a crystal may hop as small polarons, which are left out.", "The remaining notes are on the crystal's structure and ground state.", "In our tests on oxides, the gap in r²SCAN with a U missed measured ones by 0.5 eV on average, and was about as often too wide as too narrow.", "r²SCAN+U can choose the wrong magnetic order, or give one to a crystal that really has none."], "caution": "Some of these results are doubtful; see the notes after them.", "values": {"electron_mass_mₑ": 1.6, "electron_masses_by_direction_mₑ": {"in the ab plane": 1.2, "along c": 4.0}, "electron_density_of_states_mass_mₑ": 2.6, "effective_density_of_conduction_states_at_300_K_per_cm3": 1.1e+20, "distance_to_the_next_conduction_band_of_its_spin_eV": 0.03, "hole_mass_mₑ": 5.5, "hole_masses_by_direction_mₑ": {"in the ab plane": 4.5, "along c": 10}, "hole_density_of_states_mass_mₑ": 6.7, "effective_density_of_valence_states_at_300_K_per_cm3": 4.4e+20, "distance_to_the_next_valence_band_of_its_spin_eV": 0.03}, "structure": {"cell": {"a": 5.883, "c": 16.205}, "sites": [["Na", "9d", 0.5, 0, 0.5], ["Cr", "9e", 0.5, 0, 0], ["Ge", "3a", 0, 0, 0], ["O", "6c", 0, 0, 0.2681], ["O", "18h", 0.159, 0.841, 0.0628]], "relaxed_in": "r²SCAN+U (U = 1 eV on Cr)", "starting_structure": "a calculated one from the Alexandria database"}, "ground_state": {"method": "r²SCAN+U", "program": "dft", "energy_above_hull_meV_per_atom": 0, "magnetic_order": "antiferromagnetic", "kind_of_order_is_decided_in_this_method": false}, "notes_on_the_results": {"notes": ["HSE06 puts a band edge in another valley, so the masses may differ from these.", "The magnetic cell is twice as large as the crystal's primitive cell. That folds the bands, so the next band can be the same one, brought from another wavevector.", "The remaining notes are on the crystal's structure and ground state.", "The magnetic order is undecided, since the lowest states are too close to rank with confidence.", "In rougher runs, whose k-points may differ, another magnetic order lies only 0.6 meV per Cr above the one that is given, and has a gap in r²SCAN+U that is about 0.3 eV narrower.", "A non-collinear magnetic order, of which none was calculated, is likely to be lower.", "In its magnetic order, a distortion shifts atoms by up to 0.02 Å, which is averaged out in the structure that is given."], "on_the_method": {"known_error": "We have no test on magnets or on bands as narrow as its holes', whose masses depend strongly on the functional and the U, and whose real carriers often hop as small polarons."}}, "run_times": {"this_property": ["r²SCAN+U single point with band energies, 5 runs (30 atoms, 140 k-points, spin-polarised): from 95 s (bands at 53 k-points) to 3.3 min (bands at 320 k-points) on 16 vCPUs, summing to 13 min.", "BoltzTraP2, band interpolation and Boltzmann transport (30 atoms, 22 bands, 557 irreducible k-points): 11 s on 4 vCPUs (Intel Xeon).", "Together these used 3.5 vCPU-hours."]}}